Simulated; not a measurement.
{"formula": "Sr2CaTeO6", "space_group": "R-3", "property": "band gap", "method": {"name": "HSE06, without phonons or spin–orbit coupling, but for the values that name the coupling", "program": "dft"}, "notes": ["The change that spin–orbit coupling makes to the gap is from HSE06 made self-consistent with it.", "Coordinates of k are in the reciprocal axes of the conventional cell."], "structure": {"cell": {"a": 5.869, "c": 14.03}, "sites": [["Sr", "6c", 0, 0, 0.2542], ["Ca", "3a", 0, 0, 0], ["Te", "3b", 0, 0, 0.5], ["O", "18f", 0.0339, 0.4475, 0.2457]], "relaxed_in": "r²SCAN", "starting_structure": "a calculated one from the Open Quantum Materials Database"}, "values": {"band_gap_eV": 5.39, "gap_type": "indirect", "valence_top_at": "zone-boundary point k = (0, 0.5, 1)", "conduction_bottom_at": "Γ", "least_direct_gap_eV": 5.58, "least_direct_gap_at": "Γ", "band_gap_with_spin_orbit_eV": 5.39, "least_direct_gap_with_spin_orbit_eV": 5.58}, "measured": ["Measured on Sr2CaTeO6 (monoclinic double perovskite, P21/c): band gap 3.75 eV (ceramic, UV-vis diffuse reflectance)."], "ground_state": {"method": "r²SCAN", "program": "dft", "energy_above_hull_meV_per_atom": 7, "band_gap_eV": 4.34, "band_gap_with_spin_orbit_eV": 4.34, "magnetic_order": "none"}, "notes_on_the_results": {"notes": ["The remaining notes are on the crystal's structure and ground state.", "The crystal lies 7 meV per atom above another structure of this formula, a measured one (COD 1536761) in space group P2_1/c."], "on_the_method": {"known_error": "In our tests on crystals other than halides to which it gave 4 to 6 eV, HSE06 missed 14 measured band gaps by 0.4 eV on average, nearly always too narrow, and 28 edges of absorption by as much, either way."}}, "run_times": {"this_property": ["HSE06 single point with band energies, 2 runs (10 atoms): 10 s (3×3×3 k-mesh, bands at 1 k-point) and 16 s (50 k-points, bands at 4 k-points) on 16 vCPUs (AMD EPYC).", "HSE06+SOC single point with band energies (10 atoms, 3×3×3 k-mesh, bands at 1 k-point): 43 s on 16 vCPUs (AMD EPYC).", "Together these used 18 vCPU-minutes."]}}